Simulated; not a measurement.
{"formula": "RbAmPo2", "space_group": "R-3m", "property": "electric field gradients and quadrupole couplings", "method": {"name": "r²SCAN+rVV10", "program": "dft", "known_error": "In our tests on 74 crystals, none a known magnet or with a U, 83 quadrupole couplings lay typically 10% from the measured ones, but small ones can be far off, and in four salts with nearly degenerate d orbitals Fe's Mössbauer splittings were mostly 1.6 to 3 times too large."}, "notes": ["The gradients are for atoms at rest. Vzz is the tensor's principal value of largest size. A coupling is the size of eQVzz/h, for the isotope's tabulated quadrupole moment Q (Stone, IAEA, INDC(NDS)-0833, 2021).", "Spin–orbit coupling is left out, which can move the gradients at and beside Am and Po. In our tests it moved some heavy elements' by next to nothing, and Bi's in Bi₂Se₃ by over half.", "We haven't compared a gradient at Po with measurement, so the known error doesn't cover it.", "The gradients are those of the magnetic state, whose order, uneven filling of the orbitals or slight distortion can give a site a gradient or an asymmetry that the structure's symmetry forbids. Where it makes a site's atoms differ, the largest is given. An NQR line leaves out the hyperfine field of that order, which would split it.", "The remaining notes are on the crystal's structure and ground state.", "Nearly all the compounds of Am and Po from which the hull is built are copies of like elements' compounds, so a missing competing phase is likelier than usual.", "A partly filled 5f shell has several states in r²SCAN, and a calculation can end in one that is up to 0.1 eV per atom above the lowest, with another gap and another ranking of the magnetic orders. In our tests, r²SCAN's volumes for metals with moments on americium ran from 4 to 15% too large. In our tests against measurement, r²SCAN bound trivalent americium too weakly, by about 0.8 eV for each Am atom, and tetravalent by 0.4. So it can make americium divalent where it really isn't.", "The ground state's moments on americium are the spins alone, without the orbital moments that spin–orbit coupling brings. In trivalent americium, the usual kind, the orbital moment cancels the spin, so americium may really have no moment.", "DFT can miss strong correlation in the 5f bands of americium, so the real states at the Fermi level may be quite different.", "r²SCAN+rVV10 can give a metal moments that are too large, or that the real one lacks, and can choose the wrong order."], "caution": "Some of these results are doubtful; see the notes after them.", "structure": {"cell": {"a": 4.722, "c": 25.596}, "sites": [["Rb", "3a", 0, 0, 0], ["Am", "3b", 0, 0, 0.5], ["Po", "6c", 0, 0, 0.2352]], "relaxed_in": "r²SCAN+rVV10", "starting_structure": "a guess, made by putting other elements into another crystal's structure, with its cell estimated from like compounds, by learned potentials and a fit to DFT's volumes"}, "values": {"sites": {"Rb": {"Vzz_1e21_V_per_m2": -2.6, "asymmetry": 0.0, "Vzz_axis": "along c", "isotope": "87Rb", "quadrupole_coupling_size_MHz": 8.38, "highest_NQR_line_MHz": 4.19}, "Am": {"Vzz_1e21_V_per_m2": null}, "Po": {"Vzz_1e21_V_per_m2": 3.66, "asymmetry": 0.0}}}, "ground_state": {"method": "r²SCAN+rVV10", "program": "dft", "energy_above_hull_meV_per_atom": 12, "magnetic_order": "antiferromagnetic", "kind_of_order_is_decided_in_this_method": false}, "notes_on_the_results": {"notes": ["In 10²¹ V/m², Vzz comes out as +3.93 (asymmetry 0.00) at Am. That isn't given as a value, since the f shell may be partly filled, and this calculation can't be relied on for which of its orbitals are filled.", "At Po, a coarser mesh of k-points may change the gradient by up to a quarter, or by 0.04 × 10²¹ V/m² where it is small.", "The remaining notes are on the crystal's structure and ground state.", "The magnetic order is undecided, since the lowest states are too close to rank with confidence."]}, "run_times": {"this_property": ["r²SCAN+rVV10 single point with electric field gradients, 2 runs (8 atoms, spin-polarised): 75 s (675 k-points) and 1.9 min (1,568 k-points) on 16 vCPUs (Intel Xeon)."]}}